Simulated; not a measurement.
{"formula": "Ba3LaZnWReO12", "space_group": "R3m", "property": "relaxed structure and formation energy", "method": {"name": "r²SCAN", "program": "dft", "known_error": "On oxides and halides in our tests, it missed measured formation enthalpies by 0.07 eV per atom and volumes by 1% on average. Its competing phases and elements may have used any of our builds. Put on one zero, their energies agreed within 0.13 meV per atom in nine of ten, but about one magnetic run in fifty ended in another state."}, "notes": ["The values with spin–orbit coupling rest on a further run, with no atom moved. All the others leave it out.", "The hull is built from a list of measured and predicted phases of these elements, in the same method. Most of those were relaxed by a learned potential and then loosely by DFT, which in a few left the potential's cell as it was.", "In our tests the cohesive energies of 22 transition metals missed by 0.4 eV per atom on average, and a compound carries its elements' errors in proportion.", "A label such as Ba1 counts that element's sites, in the structure's order.", "Our list of phases has no other structure of this formula, so none was compared.", "The relaxed crystal is itself among the listed phases, one from the Materials Project.", "The gap in r²SCAN is typically 20 to 30% too narrow, by our tests."], "values": {"formation_energy_eV_per_atom": -2.684, "energy_above_hull_meV_per_atom": 61, "cohesive_energy_eV_per_atom": 5.9, "band_gap_eV": 2.62, "gap_is_direct": false, "least_direct_gap_eV": 2.67, "density_g_per_cm3": 7.61, "volume_Å3_per_atom": 13.53, "magnetic_order": "none", "formation_energy_with_spin_orbit_eV_per_atom": -2.678, "band_gap_with_spin_orbit_eV": 2.55, "least_direct_gap_with_spin_orbit_eV": 2.61, "dimensions_of_bonding": 3, "is_polar": true, "nearest_neighbours_Å": {"Re–O": 1.82, "W–O": 1.85, "Zn–O": 2.09, "La–O": 2.55, "Ba–O": 2.73}, "neighbours": {"Ba1 and Ba2": "12 O at 2.73 to 2.96 Å", "Ba3": "12 O (3 at 2.82, 6 at 2.84 and 3 at 2.96 Å) [BaO₁₂ cuboctahedron]", "La": "12 O (3 at 2.55, 6 at 2.84 and 3 at 3.09 Å) [LaO₁₂ anticuboctahedron]", "Zn": "6 O (3 at 2.09 and 3 at 2.15 Å) [ZnO₆ octahedron, angles 83 to 92°]", "W": "6 O (3 at 1.85 and 3 at 2.01 Å) [WO₆ octahedron, angles 87 to 97°]", "Re": "6 O (3 at 1.82 and 3 at 1.96 Å) [ReO₆ octahedron, angles 86 to 95°]", "O1": "1 Re at 1.82 Å, 3 Ba (1 at 2.82 and 2 at 2.85 Å) and 1 La at 3.09 Å", "O2": "1 W at 2.01 Å, 1 Zn at 2.15 Å (W–O–Zn 176°), 1 La at 2.55 Å and 3 Ba (2 at 2.85 and 1 at 2.96 Å)", "O3": "1 W at 1.85 Å, 2 Ba at 2.73 and 2.86 Å and 2 La at 2.84 Å", "O4": "1 Re at 1.96 Å, 1 Zn at 2.09 Å (Re–O–Zn 176°) and 4 Ba (1 at 2.80, 2 at 2.84 and 1 at 2.96 Å)"}, "shortest_distances_of_other_pairs_Å": {"La–Zn": 3.33, "La–W": 3.37, "Ba–Zn": 3.46, "Ba–Re": 3.49, "Ba–W": 3.56, "Ba–La": 3.93, "Ba–Ba": 3.98}, "lowest_mixture_of_other_formulas": [{"formula": "Ba4ZnRe2O12", "space_group": "R-3m", "share_of_atoms": 0.5, "formation_energy_eV_per_atom": -2.511, "structure_is_from": "OQMD"}, {"formula": "BaLa2WO7", "space_group": "P2_1/c", "share_of_atoms": 0.289, "formation_energy_eV_per_atom": -3.28, "structure_is_from": "the Materials Project"}, {"formula": "BaWO4", "space_group": "I4_1/a", "share_of_atoms": 0.158, "formation_energy_eV_per_atom": -2.875, "structure_is_from": "the Materials Project"}, {"formula": "ZnO", "space_group": "P6_3mc", "share_of_atoms": 0.053, "formation_energy_eV_per_atom": -1.636, "structure_is_from": "the Materials Project"}], "energy_above_that_mixture_meV_per_atom": 61}, "structure": {"cell": {"a": 5.68, "c": 27.595}, "sites": [["Ba", "3a", 0, 0, 0], ["Ba", "3a", 0, 0, 0.1618], ["Ba", "3a", 0, 0, 0.577], ["La", "3a", 0, 0, 0.7503], ["Zn", "3a", 0, 0, 0.8709], ["W", "3a", 0, 0, 0.4453], ["Re", "3a", 0, 0, 0.29], ["O", "9b", 0.1577, 0.8423, 0.3243], ["O", "9b", 0.1659, 0.8341, 0.4877], ["O", "9b", 0.1713, 0.8287, 0.078], ["O", "9b", 0.1766, 0.8234, 0.9131]], "relaxed_in": "r²SCAN", "before_relaxation": {"source": "a calculated one from the Materials Project", "space_group": "R3m", "cell": {"a": 5.74, "c": 27.76}, "sites": [["Ba", "3a", 0, 0, 0], ["Ba", "3a", 0, 0, 0.1602], ["Ba", "3a", 0, 0, 0.5775], ["La", "3a", 0, 0, 0.7417], ["Zn", "3a", 0, 0, 0.8684], ["W", "3a", 0, 0, 0.4469], ["Re", "3a", 0, 0, 0.2911], ["O", "9b", 0.1588, 0.8412, 0.3267], ["O", "9b", 0.165, 0.835, 0.4889], ["O", "9b", 0.1699, 0.8301, 0.0781], ["O", "9b", 0.1764, 0.8236, 0.9149]]}}, "notes_on_the_results": {"notes": ["DFT reaches this structure both by itself and after a learned potential has taken the relaxation's first steps. No distortion of lower symmetry was looked for, except any that an order of spins or orbitals brings, so the crystal may be unstable against one.", "Through its 12 O, Ba1 shares faces with 4 Ba, 3 La, 1 Zn and 3 Re, and corners with 9 Ba and 3 W. Through its 12 O, Ba2 shares faces with 4 Ba, 3 La, 3 Zn, 3 W and 1 Re, and corners with 9 Ba. Through its 12 O, Ba3 shares faces with 6 Ba, 1 La, 3 Zn, 1 W and 3 Re, and corners with 6 Ba and 3 La. Through its 12 O, La shares faces with 7 Ba, 1 Zn and 3 W, and corners with 3 Ba, 6 La and 3 Re. Through its 6 O, Zn shares faces with 7 Ba and 1 La, and corners with 3 W and 3 Re. Through its 6 O, W shares faces with 4 Ba and 3 La, and corners with 3 Ba and 3 Zn. Through its 6 O, Re shares faces with 7 Ba, and corners with 3 La and 3 Zn.", "The formation energy is relative to bcc Ba, double hcp La, hcp Zn, bcc W, hcp Re and O₂ molecules.", "No moments survive from a start with parallel spins.", "The band gap is indirect, from a point near k = (0, 0.14, 1.25) to the zone-boundary point k = (0, 0.5, 1). The least direct gap lies at the zone-boundary point k = (0.5, 0, 0.5). Here k is in the reciprocal axes of the conventional cell."]}, "run_times": {"relaxation_and_ground_state": ["The learned potential PET-MAD, first guess at the structure, which DFT may not use (19 atoms): 12 s on 4 vCPUs (AMD EPYC).", "r²SCAN single point, 4 runs (19 atoms): from 17 s (32 k-points, spin-polarised) to 44 s (196 k-points) on 4 vCPUs (Intel Xeon), summing to 1.9 min.", "r²SCAN relaxation, 2 runs (19 atoms): 28 s (32 k-points, 7 steps) and 42 s (36 k-points, 8 steps) on 4 vCPUs (Intel Xeon).", "r²SCAN single point with band energies, 2 runs (19 atoms, 32 k-points): 8 s (bands at 48 k-points) and 14 s (bands at 53 k-points) on 16 vCPUs (Intel Xeon).", "r²SCAN single point with band energies (19 atoms, 32 k-points, bands at 24 k-points): 26 s on 4 vCPUs (Intel Xeon).", "r²SCAN+SOC single point with band energies (19 atoms, 36 k-points, bands at 11 k-points): 21 s on 16 vCPUs (Intel Xeon).", "Together these used 26 vCPU-minutes."]}}